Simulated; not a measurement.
{"fragment": "SiH2F2", "formula": "SiH2F2", "face": "Mo(111)", "about": "Part of a network of reactions for the thermal atomic layer deposition of Mo on itself. The slab was cut from the crystal at rev-vdW-DF2's lattice (a = 3.149 Å), and is 9.7 Å thick, with its lowest 50% of atoms held. In rev-vdW-DF2 its surface energy is 8% above that of the lowest face that was tried, (110). In rev-vdW-DF2's tests of this slab with Cl, CO and an adatom, a finer k-mesh than the energies' moved an energy of adsorption by up to 0.03 eV (1.5%), a wider cell (where the site was the same) by 0.010 eV (0.6%), and more held layers by 0.06 eV (3.7%), where the percentages are of those energies' mean size.", "method": "Plane-wave PAW DFT. rev-vdW-DF2 made the structures and vibrations, from starts that learned potentials proposed, and r²SCAN+rVV10, optB88-vdW and RPBE are single points on those structures. optB88-vdW is close kin to rev-vdW-DF2, so their agreement shows little, and RPBE has no dispersion, so it binds large fragments too weakly. A star marks what is adsorbed. Each fragment is alone in its cell on a clean face, where a film that grows is crowded and rough. Energies are electronic, with no zero-point energy unless they say so. The slab is Mo84, with its lowest 42 atoms held, in a cell of 1.20 nm² by 27.5 Å, with a dipole correction. Its k-mesh is 2×2 shifted for structures and 3×3 shifted for energies, which are extrapolated from a Gaussian smearing of 0.2 eV. Each energy had a search for lower electronic states. rev-vdW-DF2's also tested for a magnet, and the other methods have spin only where it found one. Free molecules and solids were relaxed in rev-vdW-DF2 too, in cells and meshes of their own, and each method has one cutoff for them and the slab. Atoms count as bonded within 1.22 times the sum of their covalent radii plus 0.1 Å, and hollows of different stacking aren't told apart. Wavenumbers are with the slab held still, so by the reduced mass the stretch of a bond to one of its atoms is too low, by up to about half where that atom is much the lighter.", "search": "The learned potential PET-MAD relaxed 112 starts, which were made by bringing the free molecule down onto the face, and as that could put its centre on the slab, 48 more that were docked. It then tried 64 changes to the lowest. Another learned potential relaxed 144 more starts. DFT relaxed 3 of the proposed structures.", "known_errors": ["Against 9 binding energies of H, O and small molecules on Ru, Rh and Ir, derived from measurements, the mean absolute error was 0.33 eV (29% of the mean size) in rev-vdW-DF2, 0.49 (43%) in r²SCAN+rVV10, 0.33 (29%) in optB88-vdW and 0.29 (25%) in RPBE. In rev-vdW-DF2, all of them were too strong. RPBE's error is mostly that of NH₃ and two alkanes, which it binds too weakly or not at all. In rev-vdW-DF2, 7 differences between them of over 0.2 eV (0.61 on average) were 25% off, and 100% had the right sign. So rev-vdW-DF2 missed our pass mark (0.2 eV and 25%, with differences under 50% off and 85% right in sign). Trends between faces are barely tested. No measured case had a halogen, a precursor or a large ligand, or was on Mo or a compound.", "A random 75 early fragments were searched again, about three times as hard and from another seed. In rev-vdW-DF2 that found a state over 0.1 eV lower (3% of a mean formation energy) in 6 of them, by at most 0.8 eV. The larger ones among them had had about 50 to 65 starts on PET-MAD, where later ones have 112."], "first_starts_that_became_something_else_on_PET-MAD": {"SiHF2* + H*": 60, "SiF2* + 2 H*": 5}, "adsorption_energy_eV": {"reaction": "SiH2F2(g) → SiH2F2*", "rev-vdW-DF2": -1.45, "r²SCAN+rVV10": -1.73, "optB88-vdW": -1.41, "RPBE": -0.85, "range": "0.88 eV, 65% of their mean size (0.32 eV without RPBE)", "signs": "agree"}, "formation_energy_eV": {"reaction": "2 HF(g) + SiH4(g) → SiH2F2* + 2 H2(g)", "rev-vdW-DF2": -3.93, "r²SCAN+rVV10": -4.34, "optB88-vdW": -3.99, "RPBE": -3.07, "range": "1.27 eV, 33% of their mean size (0.41 eV without RPBE)", "signs": "agree"}, "desorption": {"about": "Whole, by detailed balance with an ideal gas, assuming that every collision sticks with no barrier, on 15 sites a nm². It may react sooner. The adsorbate's atoms vibrate harmonically on a rigid slab, with imaginary modes and those under 50 cm⁻¹ raised to that, which understates the entropy of what is loosely bound.", "°C": [200, 300, 400], "rev-vdW-DF2_zero_point_change_on_adsorbing_eV": -0.07, "free_energy_of_adsorption_at_10_Pa_eV": {"rev-vdW-DF2": [-0.28, -0.04, 0.21], "r²SCAN+rVV10": [-0.57, -0.32, -0.07], "optB88-vdW": [-0.24, 0.01, 0.26], "RPBE": [0.32, 0.57, 0.81]}, "log10_rate_constant_per_s": {"rev-vdW-DF2": [1.0, 3.6, 5.5], "r²SCAN+rVV10": [-2.0, 1.2, 3.4], "optB88-vdW": [1.5, 4.0, 5.8], "RPBE": [7.4, 8.9, 10.0], "range": [9.4, 7.7, 6.6], "range_without_RPBE": [3.5, 2.8, 2.4]}}, "in_rev-vdW-DF2": {"bonded": "F to 1 Mo; Si to 3 Mo; H to 1 Mo (×2)", "bonds_to_the_slab_Å": {"F1–Mo(s)": [2.44], "Si2–Mo(s)": [2.5, 2.85, 2.88], "H3–Mo(s)": [1.86], "H4–Mo(s)": [1.87]}, "own_bonds_Å": {"F1–Si2": 1.69, "Si2–H3": 1.75, "Si2–H4": 1.75, "Si2–F5": 1.62}, "bader_charge_e": -0.8, "bader_charges_e": {"F1": -0.86, "Si2": 1.97, "H3": -0.53, "H4": -0.53, "F5": -0.85}, "work_function_eV": {"clean": 4.27, "with_it": 4.8}, "d_band_centre_of_the_bonded_atoms_when_clean_eV": -0.12, "largest_move_of_a_slab_atom_Å": 0.12, "wavenumbers_cm-1": "65 78 125 138 187 242 322 591 620 637 811 947 1008 1427 1441", "structure_Å": "F1 0.00 0.00 2.17; Si2 -0.54 1.52 1.66; H3 -2.23 1.10 1.74; H4 1.05 2.27 1.74; F5 -0.81 2.31 3.05; Mo(s) 0.42 -1.17 0.08; Mo(s) -0.41 1.25 -0.81; Mo(s) 1.28 3.13 0.10; Mo(s) -2.92 1.68 0.11"}, "doubts": ["Some of these results are doubtful; see the notes after them."], "notes_on_the_results": {"doubts": ["In DFT 2 of its 3 starts didn't stay whole, and the lowest of those became SiHF2* + H*, so this minimum may be a high and short-lived one, whose energy is no guide to how strongly the face binds it."]}, "run_times": ["a search for a fragment's poses with the learned potential PET-MAD (89 atoms): 1,145 s on 16 vCPUs (Intel Xeon).", "relaxations with a learned potential, and not DFT (89 atoms): 30 s on one shared H100.", "rev-vdW-DF2 relaxation of a slab, 4 runs (84 to 89 atoms): 71 to 787 s each on 16 vCPUs (AMD EPYC, Intel Xeon).", "rev-vdW-DF2 single point on a slab, with a search for lower electronic states, 3 runs (84 to 89 atoms): 73 to 595 s each on 16 vCPUs (AMD EPYC, Intel Xeon).", "r²SCAN+rVV10 single point on a slab, with a search for lower electronic states, 2 runs (84 to 89 atoms): 220 to 677 s each on 16 vCPUs (AMD EPYC, Intel Xeon).", "optB88-vdW single point on a slab, with a search for lower electronic states, 2 runs (84 to 89 atoms): 70 to 119 s each on 16 vCPUs (AMD EPYC).", "RPBE single point on a slab, with a search for lower electronic states, 2 runs (84 to 89 atoms): 80 to 147 s each on 16 vCPUs (AMD EPYC, Intel Xeon).", "rev-vdW-DF2 force constants of an adsorbate by finite differences in the DFT code (89 atoms): 2,068 s on 16 vCPUs (Intel Xeon)."]}